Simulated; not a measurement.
{"formula": "Ag3AuSeS", "space_group": "I2_13", "property": "point defect", "of": {"defect": "F on Se's site"}, "method": {"name": "r²SCAN supercell at one k-point, searched from several starting structures in PBEsol, corrected for its size, and set against HSE06's band edges", "program": "VASP 6.6.1, with our DFT code for the band edges and the permittivity, and pydefect 0.10.1 for the correction"}, "notes": ["Charges from +1 to −1 were calculated, in a supercell of 48 atoms whose images lie 9.9 Å apart. There, at one mean-value k-point, away from Γ, VASP relaxed 13 defect structures with PBEsol, and then, with r²SCAN, the best at each charge that the defect held. A relaxation stops, often at its first step in the second functional, once it is predicted to gain under 4 meV more in the first or 8 meV in the second, and that gain is counted. One that runs out of steps may have up to 50 meV left. The size correction (after Kumagai and Oba) uses a static permittivity of 21, from our DFT code's perturbation theory with r²SCAN. That functional gives this crystal a direct gap of only 0.49 eV, so the permittivity is a rough one, from a coarse k-mesh that avoids the points of high symmetry.", "Only the nearest neighbours are listed, so longer bonds may be left out.", "The remaining notes are on the crystal's structure and ground state.", "r²SCAN puts Cu's and Ag's filled d levels too high, so such a compound's gap is typically 0.6 to 1.1 eV too narrow, and can close."], "caution": "Some of these results are doubtful; see the notes after them.", "structure": {"cell": {"a": 9.905}, "sites": [["Ag", "12b", 0.3694, 0, 0.25], ["Ag", "12b", 0.8633, 0, 0.25], ["Au", "8a", 0.1245, 0.1245, 0.1245], ["Se", "8a", 0.4808, 0.4808, 0.4808], ["S", "8a", 0.2622, 0.2622, 0.2622]], "relaxed_in": "r²SCAN", "starting_structure": "a calculated one from the Materials Project"}, "values": {"stable_charges": null, "transition_levels": null, "formation_energy_with_fermi_level_at_valence_band_top_eV": null, "formation_energy_with_fermi_level_in_mid_gap_eV": null}, "ground_state": {"method": "r²SCAN", "program": "our DFT code", "energy_above_hull_meV_per_atom": 5, "magnetic_order": "none"}, "notes_on_the_results": {"notes": ["The band edges are HSE06's, by our DFT code, 1.0 eV apart. Aligned by the mean electrostatic potential, HSE06's valence-band top lies 0.42 eV below r²SCAN's, and its conduction-band bottom 0.12 eV above r²SCAN's, whose gap is 0.47 eV with the supercell's settings. These values leave out spin–orbit coupling, which widens the ground state's gap by 0.02 eV. Unless it is said below, a deep level stays put while those edges move, so its depth changes by that edge's shift.", "The defect's levels aren't settled, since at a charge of −1 the whole cell rearranged. Started from the same rearrangement, the perfect supercell gains nothing that matters in PBEsol, so the rearrangement is the defect's own, and reaches too far for this cell.", "The study goes on without counting those runs of the defect, so none of the numbers below is settled. As the Fermi level rises through the gap, the defect's charge goes from +1 to −1. (+1/−1) lies 0.80 eV above the valence-band top and 0.20 eV below the conduction-band bottom. It takes more than one electron at once (negative U), and there the charge 0 lies 0.19 eV higher by a hydrogen-like estimate.", "At a charge of +1, it has 1 Au at 2.11 Å and 5 Ag at 2.65 to 3.01 Å, where Se had 1 Au at 2.47 Å and 6 Ag at 2.73 to 2.92 Å (of which 1 Ag is now 3.11 Å away), and lies 0.5 Å off the site. At a charge of −1, it has 3 Ag at 2.34 to 2.41 Å and 1 S at 2.80 Å, where Se had 1 Au at 2.47 Å and 6 Ag at 2.73 to 2.92 Å (of which 3 Ag are now 3.41 to 3.97 Å away and 1 Au is now 3.32 Å away), and lies 1.5 Å off the site, and one Ag atom has moved 0.9 Å towards the defect's site.", "Formation energy, not settled: 0.87 eV with the Fermi level in mid-gap (0.37 eV at the valence-band top and 0.97 eV at the conduction-band bottom), under the conditions of growth that favour the defect most, with chemical potentials, counted from the elements at 0 K, of −2.27 eV for F and −0.14 eV for Se, in equilibrium with solid Ag₂S from the Materials Project, solid AgAuS from our own calculations, solid Ag₃AuSe₂ from the Materials Project and solid Ag₂F from the Materials Project. These energies put the crystal 5 meV per atom above its competing phases of other formulas, which is within the functional's error, so it is taken as level with them, which narrows the chemical potentials' range or fixes them.", "At a charge of −1 at least one starting structure didn't settle, or rearranged the whole cell, and is left out.", "These further numbers aren't settled. Another state at a charge of −1 isn't counted, since the whole cell rearranged. If it is counted, then by r²SCAN's own states, at +1, 0 and −1, (+1/−1) lies 0.24 eV below the conduction-band bottom."], "on_the_method": {"known_error": "Twenty donors' levels were 0.15 eV from measured ones on average, but the seven deeper than 0.1 eV were 0.4 off and the worst 1.4; formation energies were 0.5 eV off for Schottky and Frenkel pairs, nearly all in halides, and a like calculation of neutral oxygen vacancies was 0.8 eV off."}}, "run_times": {"this_property": ["Our DFT code, HSE06 single point with band energies (24 atoms, 32 k-points, bands at 1 k-point): 2.5 min on 32 vCPUs (Intel Xeon).", "Our DFT code, r²SCAN single point with band energies (24 atoms, 32 k-points, bands at 4 k-points): 40 s on 4 vCPUs (Intel Xeon).", "Our DFT code, r²SCAN DFPT permittivity and Born charges with their ground state (24 atoms, 3×3×3 k-mesh): 20 min on 16 vCPUs (Intel Xeon).", "Our DFT code, r²SCAN DFPT Γ-point phonons with their ground state (24 atoms, 3×3×3 k-mesh): 68 min on 16 vCPUs (AMD EPYC).", "pydefect, finite-size charge corrections, 12 runs: 2 to 3 s each on 4 vCPUs, summing to 27 s.", "Its runs, timed or not, include those on the perfect crystal, and any on an element, but not those behind its hull of competing phases."]}}